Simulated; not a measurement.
{"formula": "CsV2P5O16", "space_group": "Pc", "property": "magnetic ground state among collinear orders", "method": {"name": "r²SCAN+U (U = 1 eV on V)", "program": "dft", "known_error": "On oxides and halides with a U in our tests, it told rightly whether a magnet has a net moment or is an antiferromagnet in 158 of 184, missed measured ordered moments by 0.3 μB on average, and gave an order to 10 of 11 that really have none. Its competing phases and elements may have used one too. Put on one zero, their energies agreed within 0.13 meV per atom in nine of ten, but about one magnetic run in fifty ended in another state."}, "notes": ["The moments are spins alone, and a site's is that within a sphere whose radius is about 0.4 of its atom's shortest bond.", "A label such as V1 counts that element's sites, in the structure's order.", "In our tests on oxides, the gap in r²SCAN with a U missed measured ones by 0.5 eV on average, and was about as often too wide as too narrow."], "caution": "Some of these results are doubtful; see the notes after them.", "values": {"magnetic_order": "ferromagnetic", "kind_of_order_is_decided_in_this_method": false, "net_moment_μB_per_formula_unit": 4.0, "magnetisation_T": 0.14, "site_moments_μB": {"V1": 1.54, "V2": 1.52}, "list_of_orders": [{"order": "spins opposed in none of the V1–V2 pairs at 4.73 Å, all of the V1–V1 pairs at 5.72 Å, none of the V2–V2 pairs at 5.82 Å and none of the V1–V2 pairs at 6.02 Å", "energy_meV_per_magnetic_atom": -0.1}, {"order": "parallel spins", "energy_meV_per_magnetic_atom": 0}, {"order": "spins opposed in none of the V1–V2 pairs at 4.73 Å, all of the V1–V1 pairs at 5.72 Å, none of the V2–V2 pairs at 5.82 Å and all of the V1–V2 pairs at 6.02 Å", "energy_meV_per_magnetic_atom": 0.1}, {"order": "spins opposed in all of the V1–V2 pairs at 4.73 Å, all of the V1–V1 pairs at 5.72 Å, none of the V2–V2 pairs at 5.82 Å and none of the V1–V2 pairs at 6.02 Å", "energy_meV_per_magnetic_atom": 0.3}]}, "structure": {"cell": {"a": 7.564, "b": 9.461, "c": 10.293, "beta": 112.04}, "sites": [["Cs", "2a", -0.0011, 0.1964, -0.0003], ["V", "2a", 0.076, 0.3685, 0.6095], ["V", "2a", 0.6233, 0.1435, 0.2142], ["P", "2a", 0.3867, 0.1382, 0.6183], ["P", "2a", 0.4313, 0.2935, 0.8743], ["P", "2a", 0.4854, 0.4605, 0.2382], ["P", "2a", 0.7219, 0.127, 0.5488], ["P", "2a", 0.8752, 0.4188, 0.2718], ["O", "2a", 0.1907, 0.199, 0.5516], ["O", "2a", 0.2177, 0.2994, 0.8121], ["O", "2a", 0.315, 0.4785, 0.6241], ["O", "2a", 0.3901, 0.0188, 0.1431], ["O", "2a", 0.4837, 0.3071, 0.2705], ["O", "2a", 0.504, 0.2123, 0.7669], ["O", "2a", 0.5071, 0.1803, 0.5294], ["O", "2a", 0.5194, 0.4479, 0.8783], ["O", "2a", 0.5232, 0.2291, 0.0145], ["O", "2a", 0.668, 0.4962, 0.2038], ["O", "2a", 0.7024, 0.0699, 0.4053], ["O", "2a", 0.7711, 0.0117, 0.6585], ["O", "2a", 0.8449, 0.2603, 0.251], ["O", "2a", 0.8481, 0.2547, 0.596], ["O", "2a", 0.9534, 0.4604, 0.424], ["O", "2a", 0.986, 0.4708, 0.1873]], "relaxed_in": "r²SCAN+U (U = 1 eV on V)", "starting_structure": "a calculated one from the Materials Project"}, "ground_state": {"method": "r²SCAN+U", "program": "dft", "energy_above_hull_meV_per_atom": 0}, "notes_on_the_results": {"notes": ["By their coarse meshes of k-points, the list's energies can be several meV off.", "The lowest orders that were compared lie within 1 meV per magnetic atom of each other, so in this method the crystal would order only below about 10 K, if at all, unless other pairs of spins couple more strongly.", "The magnetic order is undecided, since the lowest states are too close to rank with confidence. One of them has opposed spins and no net moment, and the values are for another.", "No state is clearly lower than this one, of those found from 19 collinear starts. The list's distances and energies, per V, are from rougher runs with fewer k-points, on the structure relaxed from parallel spins. With the full k-points, and relaxed only where that promised a gain, the best other state lies 0.1 meV per V lower. That is so slight that parallel spins are shown by convention. The gap depends on the order: in r²SCAN+U and on the same k-points, another state, with opposed spins and no net moment, has a gap that is 0.09 eV wider. In the rougher runs, an opposed order at +0.2 meV per V has a gap in r²SCAN+U that is 0.14 eV wider than parallel spins'. The list leaves out further states, from +0.2 up.", "The electrons with a U may settle in several states, and this is the lowest that a search found in this cell."]}}